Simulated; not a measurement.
{"series": "Guests making the same hops into vacancies of amorphous Ru₈₀P₂₀, in which only the guest changes", "guest": "Rh", "host": "amorphous Ru₈₀P₂₀", "what": "One Rh atom on a site of Ru, hopping into a vacancy of that site's element beside it. A real glass needn't diffuse by vacancies, which can close up, above all when it's warm.", "method": "Plane-wave PAW DFT in our DFT code, in neutral cells at the host's own lattice, with a Gaussian smearing of 0.1 eV and no vibrational terms. r²SCAN relaxed the atoms to about 0.025 eV/Å, and ran climbing-image elastic bands to 0.06, at the one k-point (¼, ¼, ¼) and without the program's default test that a top has only one unstable direction. Its energies are single points with a search for lower electronic states, on a shifted 2×2×2 mesh, with a smooth cutoff centred on 510 eV, and are extrapolated to no smearing. PBEsol and RPBE have the same structures, scaled to the host's volume in that functional, with no relaxation or search of their own, so a very low barrier can come out negative. They start from r²SCAN's state, or for a foreign guest from V to Ni afresh, with a moment on it.", "search": "The learned potential PET-MAD-S 1.6 tried 96 random vacancies, each with up to three of its nearest like atoms. 89 stayed open at both ends of a hop with a barrier, and each took its easiest such hop. r²SCAN ran 12 of them for the host's own atom, and these are among those that it confirmed. So they aren't a fair sample of all its sites, and probably favour that atom over a guest. A guest starts from that atom's band. The potential also relaxed three bowed paths for it, and r²SCAN ran the lowest that went another way, if that was about as low. Other neighbours' hops, and the vacancy's way back round the guest, weren't tried.", "definitions": "The substitution energy is that of exchanging a host atom for the guest, with both elements as reservoirs. It and the binding count from any lower state to which the host relaxed once its atom was put back (host_settled_by_eV). A vacancy's formation energy is against its own element too. The binding is positive where the guest makes the vacancy cheaper to form. The barrier is the path's top over its start. The activation over the host's own atom is the guest's barrier, less that atom's on the same hop and less the binding. An element's reference is its crystal, relaxed in each functional: face-centred cubic Rh; hexagonal close-packed Ru. A rate is (kT/h) exp(−barrier/kT), with that prefactor assumed, for a guest that is already at the start. It ignores the hop back, and so is no rate of diffusion. Neighbours lie within 0.45 Å of the sum of the two covalent radii. Charges and volumes are Bader's, and are null where the program warned of unstable basins at or beside the guest, and for Be, whose charges proved erratic. Moments are Hirshfeld's, and in a host that is otherwise no magnet a small one on the cell alone may be an artefact. atoms_near lists those within 3.6 Å of the guest, by their x, y and z from it in Å. band is at the one k-point, and gives each image's distance of the guest from its start in Å, and its energy in eV. Of the other bands, an unfinished one was usually stopped as too high, so its top is no saddle, and one to no well ends under 0.05 eV below its top. band's_warnings are the program's own codes. estimated_change_at_a_relaxed_volume_eV comes from the pressures and the bulk modulus, and isn't included in any value.", "lab_check": "This missed its check. In 16 cases in Pd–Cu–Si and Fe–Ni–B glasses, changes between guests in the main method's mean activation over the host's own atom were set against those in measured activation energies of diffusion (as tabulated by Faupel et al., Rev. Mod. Phys., 2003). They were off by a mean of 0.92 eV, or 105% of their measured size, and 20 of the 45 over 0.3 eV had the right sign. No barrier, binding, substitution energy or vacancy's energy was checked by itself.", "known_errors": "Sites differ, and one guest's barriers in one host scatter by a median 60% of their mean. A missed path leaves a barrier too high. Twice as many bowed paths from another seed moved 48 barriers by a mean of 0.000 eV (0.0% of their mean size). Going from the one k-point to the mesh moved 1309 barriers of voids and vacancies by a mean of 0.05 eV (5% of their mean size), and a 3×3×3 mesh then moved 16 voids' barriers by a mean of 0.02 eV (1% of their mean size). VASP's r²SCAN, on the same structures, differed from 23 barriers by a mean of 0.005 eV (0.5% of their mean size). The test of a top's order left 13 voids' barriers unchanged, 12 of them in metallic glasses. Three more, in trial cells of nitrides, gave no comparison, as the repeat found a lower start. No larger cell was tried.", "the_host": {"cells": "3 periodic cells with no surface, chosen from four or five for a low energy and no strong Bragg peak, though so small a cell can be partly ordered or demixed. Learned potentials quenched them from the melt (NEP89, under 1 GPa, at about 2 and 40 K/ps). The learned PET-MAD-S 1.6 annealed each briefly and kept whichever of 500 or more local disturbances, swaps of unlike atoms among them, lowered it, and r²SCAN relaxed it to about zero stress. Such a glass can still settle further, and a deposited film can be more porous, less pure or crystalline.", "atoms_in_a_cell": {"P": 20, "Ru": 80}, "in_r²SCAN_without_spin": {"density_g_cm3": 10.66, "one_cell's_rough_bulk_modulus_GPa": 290, "states_at_the_Fermi_level_per_eV_and_atom": 0.82, "mean_Bader_charges_e": {"P": -0.18, "Ru": 0.04}}}, "over_the_hops": {"on_Ru_sites": {"substitution_energy_eV": {"count": 4, "mean": {"r²SCAN": -0.2, "PBEsol": -0.19, "RPBE": -0.18}, "r²SCAN's_range": [-0.09], "r²SCAN's_standard_error": 0.04, "methods'_agreement_beyond_0.05_eV": {"on_each_member's_sign": {"agree": 4, "disagree": 0}, "on_each_pair's_order": {"agree": 5, "disagree": 0, "too_close_to_tell": 1}}}, "binding_to_the_vacancy_eV": {"count": 4, "mean": {"r²SCAN": 0.1, "PBEsol": 0.1, "RPBE": 0.1}, "r²SCAN's_range": [-0.01, 0.15], "r²SCAN's_standard_error": 0.04, "methods'_agreement_beyond_0.05_eV": {"on_each_member's_sign": {"agree": 3, "disagree": 0, "too_close_to_tell": 1}, "on_each_pair's_order": {"agree": 3, "disagree": 0, "too_close_to_tell": 3}}}, "barrier_eV": {"count": 4, "mean": {"r²SCAN": 0.9, "PBEsol": 0.88, "RPBE": 0.84}, "r²SCAN's_range": [0.38, 1.56], "r²SCAN's_standard_error": 0.24, "methods'_agreement_beyond_0.05_eV": {"on_each_member's_sign": {"agree": 4, "disagree": 0}, "on_each_pair's_order": {"agree": 6, "disagree": 0}}}, "activation_over_the_host's_own_atom_eV": {"count": 4, "mean": {"r²SCAN": -0.18, "PBEsol": -0.18, "RPBE": -0.18}, "r²SCAN's_range": [-0.31, -0.03], "r²SCAN's_standard_error": 0.07, "methods'_agreement_beyond_0.05_eV": {"on_each_member's_sign": {"agree": 3, "disagree": 0, "too_close_to_tell": 1}, "on_each_pair's_order": {"agree": 4, "disagree": 0, "too_close_to_tell": 2}}}}}, "hops": [{"hop": 1, "cell": 1, "between_sites_of": "Ru", "barrier_eV": {"r²SCAN": 1.56, "PBEsol": 1.66, "RPBE": 1.46}, "end_over_start_eV": {"r²SCAN": 0.0, "PBEsol": -0.02, "RPBE": -0.02}, "substitution_energy_eV": {"r²SCAN": -0.17, "PBEsol": -0.16, "RPBE": -0.15}, "binding_to_the_vacancy_eV": {"r²SCAN": 0.15, "PBEsol": 0.16, "RPBE": 0.15}, "activation_over_the_host's_own_atom_eV": {"PBEsol": -0.28, "RPBE": -0.26}, "barrier_of_the_host's_own_atom_eV": {"PBEsol": 1.78, "RPBE": 1.57}, "vacancy's_formation_energy_with_no_guest_eV": {"r²SCAN": 1.56, "PBEsol": 1.79, "RPBE": 1.5}, "log10_of_the_hop's_rate_per_s": {"100 °C": {"r²SCAN": -8.1, "PBEsol": -9.5, "RPBE": -6.8, "spread": 2.7}, "400 °C": {"r²SCAN": 1.5, "PBEsol": 0.7, "RPBE": 2.2, "spread": 1.5}}, "in_r²SCAN": {"with_no_vacancy": {"distance_from_the_site_Å": 0.1, "neighbours": {"P": {"count": 1, "shortest_Å": 2.3, "mean_Å": 2.3}, "Ru": {"count": 11, "shortest_Å": 2.6, "mean_Å": 2.79}}, "charge_e": -0.21, "volume_Å³": 14.4, "moment_μB": 0.0}, "at_the_start": {"neighbours": {"P": {"count": 1, "shortest_Å": 2.3, "mean_Å": 2.3}, "Ru": {"count": 10, "shortest_Å": 2.56, "mean_Å": 2.79}}, "charge_e": -0.21, "volume_Å³": 15.4, "moment_μB": 0.0, "atoms_near": "P 0.57 -1.55 -1.59; Ru -1.06 1.86 -1.42; Ru 1.23 0.26 2.32; Ru 1.78 -1.87 0.54; Ru -1.89 1.57 1.02; Ru -0.71 -2.43 1.03; Ru -1.51 -0.66 -2.27; Ru 1.36 1.48 -1.96; Ru 2.77 0.67 0.05; Ru -2.75 -0.97 0.27; Ru -1.50 -0.29 2.88; P -0.23 1.96 2.74; Ru 2.76 -0.94 -2.07"}, "at_the_top": {"neighbours": {"P": {"count": 2, "shortest_Å": 2.25, "mean_Å": 2.51}, "Ru": {"count": 6, "shortest_Å": 2.49, "mean_Å": 2.6}}, "charge_e": -0.13, "volume_Å³": 15.3, "moment_μB": 0.0, "atoms_near": "P 0.10 -1.53 -1.64; Ru -1.58 0.83 -1.74; Ru 0.74 -0.81 2.24; Ru 2.53 -0.32 -0.20; Ru -2.47 0.51 0.71; Ru 1.14 0.54 -2.31; P -0.76 0.87 2.51; Ru 1.17 -2.53 0.18; P 0.76 3.26 0.31; Ru 2.48 1.29 1.96; Ru 2.68 2.29 -0.51; Ru -1.71 3.12 -0.03; Ru -2.03 -1.29 2.65"}, "moving_most_across_the_top": "the guest", "at_the_end": {"neighbours": {"P": {"count": 2, "shortest_Å": 2.34, "mean_Å": 2.42}, "Ru": {"count": 10, "shortest_Å": 2.64, "mean_Å": 2.79}}, "charge_e": -0.2, "volume_Å³": 15.2, "moment_μB": 0.0}, "jump_Å": 2.39, "neighbours_left_behind": 6, "other_atoms_that_moved_over_1_Å": [], "band": [[0.0, 0.0], [0.2, 0.09], [0.6, 0.76], [1.2, 1.48], [1.8, 0.92], [2.3, 0.16], [2.4, 0.04], [2.4, 0.1], [2.4, 0.0]], "moved_with_spin": false, "rise_in_the_cell's_pressure_from_start_to_top_GPa": 0.78, "estimated_change_at_a_relaxed_volume_eV": {"barrier": 0.01}}}, {"hop": 2, "cell": 1, "between_sites_of": "Ru", "barrier_eV": {"r²SCAN": 0.38, "PBEsol": 0.31, "RPBE": 0.31}, "end_over_start_eV": {"r²SCAN": 0.01, "PBEsol": -0.03, "RPBE": -0.03}, "substitution_energy_eV": {"r²SCAN": -0.09, "PBEsol": -0.09, "RPBE": -0.09}, "binding_to_the_vacancy_eV": {"r²SCAN": 0.12, "PBEsol": 0.12, "RPBE": 0.13}, "activation_over_the_host's_own_atom_eV": {"r²SCAN": -0.31, "PBEsol": -0.31, "RPBE": -0.31}, "barrier_of_the_host's_own_atom_eV": {"r²SCAN": 0.57, "PBEsol": 0.5, "RPBE": 0.5}, "vacancy's_formation_energy_with_no_guest_eV": {"r²SCAN": 1.53, "PBEsol": 1.74, "RPBE": 1.46}, "log10_of_the_hop's_rate_per_s": {"100 °C": {"r²SCAN": 7.8, "PBEsol": 8.7, "RPBE": 8.7, "spread": 0.9}, "400 °C": {"r²SCAN": 10.3, "PBEsol": 10.8, "RPBE": 10.8, "spread": 0.5}}, "in_r²SCAN": {"with_no_vacancy": {"distance_from_the_site_Å": 0.0, "neighbours": {"Ru": {"count": 11, "shortest_Å": 2.52, "mean_Å": 2.72}}, "charge_e": -0.19, "volume_Å³": 14.6, "moment_μB": 0.0}, "at_the_start": {"neighbours": {"Ru": {"count": 10, "shortest_Å": 2.59, "mean_Å": 2.76}}, "charge_e": -0.13, "volume_Å³": 16.6, "moment_μB": 0.0, "cell's_moment_μB": 0.9}, "at_the_top": {"neighbours": {"P": {"count": 1, "shortest_Å": 2.44, "mean_Å": 2.44}, "Ru": {"count": 9, "shortest_Å": 2.68, "mean_Å": 2.9}}, "charge_e": -0.07, "volume_Å³": 17.2, "moment_μB": 0.0, "cell's_moment_μB": 0.8, "atoms_near": "P 0.29 0.06 -2.43; Ru -0.45 -1.72 2.00; Ru 0.47 0.68 2.58; Ru -1.04 1.85 -1.70; Ru 0.59 -2.07 -1.81; Ru -1.71 -2.22 -0.30; Ru 0.62 2.79 0.17; Ru 2.38 -0.83 1.77; Ru -2.82 -0.08 -1.49; Ru 1.78 1.79 -2.02; P 0.38 -3.22 0.30; Ru -2.87 1.78 0.25; Ru -2.17 0.02 2.80"}, "moving_most_across_the_top": "the guest", "at_the_end": {"neighbours": {"P": {"count": 1, "shortest_Å": 2.41, "mean_Å": 2.41}, "Ru": {"count": 11, "shortest_Å": 2.67, "mean_Å": 2.91}}, "charge_e": -0.1, "volume_Å³": 16.7, "moment_μB": 0.0}, "jump_Å": 2.16, "neighbours_left_behind": 6, "other_atoms_that_moved_over_1_Å": [], "band": [[0.0, 0.0], [0.3, 0.07], [0.8, 0.23], [1.2, 0.32], [1.6, 0.25], [2.0, 0.03], [2.2, -0.05]], "moved_with_spin": false, "rise_in_the_cell's_pressure_from_start_to_top_GPa": -0.68, "estimated_change_at_a_relaxed_volume_eV": {"barrier": -0.02}}}, {"hop": 3, "cell": 2, "between_sites_of": "Ru", "barrier_eV": {"r²SCAN": 0.78, "PBEsol": 0.73, "RPBE": 0.72}, "end_over_start_eV": {"r²SCAN": -0.11, "PBEsol": -0.07, "RPBE": -0.07}, "substitution_energy_eV": {"PBEsol": -0.24, "RPBE": -0.25}, "binding_to_the_vacancy_eV": {"r²SCAN": 0.14, "PBEsol": 0.14, "RPBE": 0.13}, "activation_over_the_host's_own_atom_eV": {"r²SCAN": -0.03, "PBEsol": -0.07, "RPBE": -0.03}, "barrier_of_the_host's_own_atom_eV": {"r²SCAN": 0.67, "PBEsol": 0.65, "RPBE": 0.62}, "vacancy's_formation_energy_with_no_guest_eV": {"r²SCAN": 1.16, "PBEsol": 1.36, "RPBE": 1.12}, "log10_of_the_hop's_rate_per_s": {"100 °C": {"r²SCAN": 2.3, "PBEsol": 3.1, "RPBE": 3.1, "spread": 0.8}, "400 °C": {"r²SCAN": 7.3, "PBEsol": 7.7, "RPBE": 7.7, "spread": 0.4}}, "in_r²SCAN": {"with_no_vacancy": {"distance_from_the_site_Å": 0.1, "neighbours": {"P": {"count": 1, "shortest_Å": 2.26, "mean_Å": 2.26}, "Ru": {"count": 11, "shortest_Å": 2.66, "mean_Å": 2.84}}, "charge_e": -0.17, "volume_Å³": 14.9, "moment_μB": 0.0}, "at_the_start": {"neighbours": {"P": {"count": 1, "shortest_Å": 2.26, "mean_Å": 2.26}, "Ru": {"count": 8, "shortest_Å": 2.6, "mean_Å": 2.77}}, "charge_e": -0.16, "volume_Å³": 16.0, "moment_μB": 0.0, "atoms_near": "P 0.61 2.16 0.30; Ru 2.55 0.00 0.53; Ru -1.68 -1.64 1.31; Ru -1.14 -0.38 -2.41; Ru -0.31 -2.47 -1.03; Ru 1.09 -2.03 1.48; Ru -2.38 1.17 -0.66; P -2.62 -1.22 -0.75; Ru -0.51 2.05 -2.15; Ru 0.78 1.48 2.52; Ru -1.36 2.78 1.30; Ru 2.05 2.29 -1.38; Ru -0.79 -0.59 3.41; P 0.76 -1.79 -3.02"}, "at_the_top": {"neighbours": {"P": {"count": 2, "shortest_Å": 2.28, "mean_Å": 2.41}, "Ru": {"count": 8, "shortest_Å": 2.45, "mean_Å": 2.73}}, "charge_e": -0.14, "volume_Å³": 15.1, "moment_μB": 0.0}, "moving_most_across_the_top": "the guest", "at_the_end": {"neighbours": {"P": {"count": 2, "shortest_Å": 2.26, "mean_Å": 2.28}, "Ru": {"count": 8, "shortest_Å": 2.53, "mean_Å": 2.78}}, "charge_e": -0.23, "volume_Å³": 15.2, "moment_μB": 0.0}, "jump_Å": 2.32, "neighbours_left_behind": 5, "other_atoms_that_moved_over_1_Å": [], "band": [[0.0, 0.0], [0.4, 0.13], [0.9, 0.41], [1.4, 0.74], [1.6, 0.52], [1.9, 0.14], [2.2, -0.11], [2.3, -0.16]], "moved_with_spin": false, "rise_in_the_cell's_pressure_from_start_to_top_GPa": 0.11, "estimated_change_at_a_relaxed_volume_eV": {"barrier": 0.0}}}, {"hop": 4, "cell": 3, "between_sites_of": "Ru", "barrier_eV": {"r²SCAN": 0.89, "PBEsol": 0.82, "RPBE": 0.87}, "end_over_start_eV": {"r²SCAN": -0.33, "PBEsol": -0.55, "RPBE": -0.38}, "substitution_energy_eV": {"r²SCAN": -0.26, "RPBE": -0.23}, "binding_to_the_vacancy_eV": {"r²SCAN": -0.01, "PBEsol": -0.02, "RPBE": 0.0}, "activation_over_the_host's_own_atom_eV": {"r²SCAN": -0.09, "PBEsol": -0.08, "RPBE": -0.1}, "barrier_of_the_host's_own_atom_eV": {"r²SCAN": 1.0, "PBEsol": 0.92, "RPBE": 0.97}, "vacancy's_formation_energy_with_no_guest_eV": {"r²SCAN": 1.51, "PBEsol": 1.84, "RPBE": 1.46}, "log10_of_the_hop's_rate_per_s": {"100 °C": {"r²SCAN": 0.8, "PBEsol": 1.8, "RPBE": 1.2, "spread": 1.0}, "400 °C": {"r²SCAN": 6.5, "PBEsol": 7.0, "RPBE": 6.6, "spread": 0.5}}, "in_r²SCAN": {"with_no_vacancy": {"distance_from_the_site_Å": 0.1, "neighbours": {"P": {"count": 1, "shortest_Å": 2.28, "mean_Å": 2.28}, "Ru": {"count": 9, "shortest_Å": 2.54, "mean_Å": 2.67}}, "charge_e": -0.19, "volume_Å³": 13.9, "moment_μB": 0.0}, "at_the_start": {"neighbours": {"P": {"count": 1, "shortest_Å": 2.25, "mean_Å": 2.25}, "Ru": {"count": 9, "shortest_Å": 2.55, "mean_Å": 2.76}}, "charge_e": -0.17, "volume_Å³": 15.2, "moment_μB": 0.0, "atoms_near": "P 1.29 -1.02 1.53; Ru -1.24 2.20 -0.36; Ru -0.99 -0.95 -2.18; Ru 1.03 -2.23 -0.95; Ru -1.07 -0.56 2.39; Ru 1.55 2.22 -0.22; Ru 0.24 1.34 -2.42; Ru 2.44 0.16 -1.37; Ru 1.29 1.24 2.37; P -2.62 0.47 -1.37; Ru -2.97 0.37 0.84; Ru -1.45 2.02 2.24; Ru 0.05 -2.94 1.73"}, "at_the_top": {"neighbours": {"P": {"count": 2, "shortest_Å": 2.35, "mean_Å": 2.37}, "Ru": {"count": 7, "shortest_Å": 2.53, "mean_Å": 2.74}}, "charge_e": -0.09, "volume_Å³": 15.5, "moment_μB": 0.0}, "moving_most_across_the_top": "the guest", "at_the_end": {"neighbours": {"P": {"count": 1, "shortest_Å": 2.84, "mean_Å": 2.84}, "Ru": {"count": 10, "shortest_Å": 2.54, "mean_Å": 2.71}}, "charge_e": -0.1, "volume_Å³": 14.5, "moment_μB": 0.0}, "jump_Å": 2.33, "neighbours_left_behind": 6, "other_atoms_that_moved_over_1_Å": [], "band": [[0.0, 0.0], [0.0, 0.06], [0.1, 0.24], [0.5, 0.53], [1.1, 0.83], [1.6, 0.64], [2.2, 0.17], [2.3, -0.06], [2.3, -0.26], [2.4, -0.34], [2.3, -0.38]], "moved_with_spin": false, "rise_in_the_cell's_pressure_from_start_to_top_GPa": -0.32, "estimated_change_at_a_relaxed_volume_eV": {"barrier": -0.01}}}], "run_times": ["r²SCAN relaxations and elastic bands in our DFT code, for a hop into a vacancy, 4 runs (99 atoms): 25 to 40 s each on one H200.", "searches for lower electronic states, and single points in r²SCAN, PBEsol and RPBE, in our DFT code, 10 runs (99 to 100 atoms): 35 to 132 s each on one H200.", "a search for paths on the learned potential PET-MAD-S 1.6, 4 runs (99 atoms): 644 to 1,042 s each on 4 vCPUs (AMD EPYC).", "r²SCAN relaxations and elastic bands in our DFT code, for a hop into a vacancy, 4 runs (99 atoms): 378 to 718 s each on 16 vCPUs (AMD EPYC).", "r²SCAN relaxations in our DFT code, of a guest on the host's site, 4 runs (100 atoms): 115 to 161 s each on 8 vCPUs (AMD EPYC).", "searches for lower electronic states, and single points in r²SCAN, PBEsol and RPBE, in our DFT code, 4 runs (100 atoms): 979 to 1,152 s each on 16 vCPUs (AMD EPYC).", "r²SCAN relaxation of an element's crystal in our DFT code, 2 runs (1 to 2 atoms): 9 to 12 s each on 8 vCPUs (AMD EPYC).", "PBEsol relaxation of an element's crystal in our DFT code, 2 runs (1 to 2 atoms): 7 to 9 s each on 8 vCPUs (AMD EPYC).", "RPBE relaxation of an element's crystal in our DFT code, 2 runs (1 to 2 atoms): 8 to 9 s each on 8 vCPUs (AMD EPYC).", "searches for lower electronic states, and single points in r²SCAN, PBEsol and RPBE, in our DFT code (100 atoms): 36 s on one H100."]}